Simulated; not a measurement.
{"formula": "Pt5RhSe12", "space_group": "C2/m", "property": "plasma frequency and Fermi velocity", "method": {"name": "r²SCAN+rVV10", "program": "The DFT code and BoltzTraP2 26.3.1", "known_error": "In our tests on 28 metals, its plasma frequencies missed the measured ones by 13% in the median and were mostly too high, most of all in the magnets Fe and FeSn, at 1.7 and 2.6 times the measured."}, "notes": ["BoltzTraP2 interpolated the bands from 429 irreducible k-points. The sums over the Fermi surface are at 300 K, without spin–orbit coupling. The plasma frequency is Drude's, unscreened. All electrons are taken to have one mean free path λ, which isn't calculated. Correlations that make electrons heavier are left out."], "values": {"plasma_frequency_eV": 1.88, "rms_fermi_velocity_1e5_m_per_s": 3.77, "resistivity_times_mean_free_path_1e-16_ohm_m2": 54.4, "lowest_plasma_frequency_eV": 1.33, "highest_plasma_frequency_eV": 2.11, "resistivity_times_mean_free_path_along_best_axis_1e-16_ohm_m2": 43.7, "resistivity_times_mean_free_path_along_worst_axis_1e-16_ohm_m2": 107}, "structure": {"cell": {"a": 6.431, "b": 11.139, "c": 10.869, "beta": 101.41}, "sites": [["Pt", "2a", 0, 0, 0], ["Pt", "4g", 0, 0.3333, 0], ["Pt", "4h", 0, 0.1666, 0.5], ["Rh", "2d", 0, 0.5, 0.5], ["Se", "4i", 0.2096, 0, 0.6211], ["Se", "4i", 0.3742, 0, 0.1223], ["Se", "8j", 0.1256, 0.1667, 0.8774], ["Se", "8j", 0.2061, 0.3345, 0.6211]], "relaxed_in": "r²SCAN+rVV10", "starting_structure": "a calculated one from the Alexandria database"}, "ground_state": {"method": "r²SCAN+rVV10", "program": "dft", "energy_above_hull_meV_per_atom": 12, "magnetic_order": "none"}, "notes_on_the_results": {"notes": ["The plasma frequency is 2.11 eV along a, 2.10 along b and 1.33 normal to the ab plane, with a root mean square of 1.88. On their own k-mesh, these sums have 0.20 states per eV and atom at the Fermi level.", "The resistivity times λ is 43.7 × 10⁻¹⁶ Ω m² along a, 43.8 along b and 107 normal to the ab plane, with a harmonic mean of 54.4."]}, "run_times": {"this_property": ["r²SCAN+rVV10 single point with band energies, 5 runs (18 atoms, 135 k-points): from 21 s (bands at 60 k-points) to 78 s (bands at 320 k-points) on 16 vCPUs (AMD EPYC), summing to 4.3 min.", "BoltzTraP2, band interpolation and Boltzmann transport, 3 runs (18 atoms, 3 bands): from 2 s (60 irreducible k-points) to 2 s (429 irreducible k-points) on 4 vCPUs (Intel Xeon), summing to 6 s.", "Together these used 69 vCPU-minutes."]}}